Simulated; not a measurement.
{"material": "amorphous SiO₂/largely crystalline HfO₂ with an oxide layer of 75% Dy and 25% Cs", "family": "dipole layers between amorphous silica and largely crystalline hafnia", "design": {"dopant": "Dy", "codopant": "Cs", "share": 25}, "added_cations_1e14_per_cm2": {"Cs": 1.81, "Dy": 5.44}, "method": "Learned potentials made this structure. NEP89 quenched the two films, and PET-MAD relaxed them, and then, with every mass set to 25 u, melted the middle of the stack at 5000 K, held it at 3200 K for 4.5 ps, cooled it to 1400 K in 9 ps and then to 100 K, and relaxed it. r²SCAN in our DFT code at 500 eV (PAW, Γ point, dipole correction) then relaxed it for up to 12 steps, towards 0.12 eV/Å. Atoms tagged 0 stayed where the potentials put them, and those tagged 2 moved as one body. The undoped stacks' and crystalline oxides' values were calculated beforehand in our DFT code, with the same PAW files. A threshold shift is the vacuum step of a blank, which is the same stack with a layer of HfO₂, less this stack's. The learned potential is poor for open 4f shells, so it melted Y in place of Dy, and only the DFT relaxation tells the two apart. There Dy is trivalent, with its 4f electrons held in the core, so their levels are left out of the gap.", "check_against_measurements": "This method missed its check: for six elements, differences between mean shifts were 0.32 V off, where 0.25 was allowed and predicting no change gives 0.44. That supports a large change's direction, and not its size. The other quantities are unchecked. No measured shift was compared for Cs. Measured with Dy alone, in other stacks: about −0.25 V from a 1 nm cap, of which an unknown share reached the interface (Van Elshocht et al., Journal of Vacuum Science and Technology B 27, 209, 2009).", "limits": "There is no silicon channel, gate metal or fixed charge, and the layer was put at the interface by hand. The potentials have no explicit long-range electrostatics. PET-MAD's energies favour large dipoles more than r²SCAN's do, so it probably exaggerates differences between layers. The slab's free faces can set its gap. The melt's height is fixed by an assumed volume for each oxide, which the added thickness mostly repeats.", "note": "This is one small glass. Its step scatters from glass to glass by 0.6 to 1.2 V, depending on the layer, so only the mean of many is a prediction. A state's shares are as our DFT code divides it among the atoms, and another division would give other shares.", "caution": "Some of these results are doubtful; see the notes after them.", "zero_of_the_shifts": "The blank only adds HfO₂ to HfO₂, which should shift nothing, yet its vacuum step lies 0.26 ± 0.05 V from that of the stack with no layer, for an unknown cause. So the zero of these shifts is unsure by about that much, and those from the blank were mostly more negative than the measured ones.", "threshold_shift_of_all_cells_V": {"mean": -0.76, "standard_error": 0.079, "cells": 125, "mean_from_the_stack_with_no_layer": -0.489}, "r2SCAN": {"vacuum_step_hafnia_less_silica_eV": -0.413, "slab_gap_eV": 4.362, "highest_filled_state_shares": {"O": 0.94, "Si": 0.0, "Hf": 0.02, "Dy": 0.04, "Cs": 0.0}, "lowest_empty_state_shares": {"O": 0.64, "Si": 0.1, "Hf": 0.08, "Dy": 0.12, "Cs": 0.06}, "threshold_shift_V": -0.953, "largest_force_left_eV_per_angstrom": 0.107, "dopants": {"Cs": {"effective_coordination_number": 8.3, "oxygen_bond_angstrom": 3.426, "share_of_its_oxygens_on_Si": 0.85, "share_of_its_oxygens_on_Hf": 0.1}, "Dy": {"effective_coordination_number": 4.92, "oxygen_bond_angstrom": 2.236, "share_of_its_oxygens_on_Si": 0.36, "share_of_its_oxygens_on_Hf": 0.55}}, "Si_O_Si_bridges": 44, "oxygens_on_one_Si": 8, "O_O_bonds": 0}, "structure_from_the_learned_potentials": {"cell_angstrom": [10.5, 10.5, 30.0], "elements": "O O O O O Si Si O Si Si Si Si O O O O O O Si O O O Si O Si Si O Si Si O O O O O O Si O O O O Si O O O O Si Si Si O O O Si Si Si O O O O O O O Si O O O Si O O Si Si O O Hf O O O Hf Hf O O O O Hf O O Hf O O Hf O Hf O O O Hf O O O O O Hf Hf O O O O O O O Hf O O O O O O O Hf Hf Hf Hf O O O O O Hf O O Hf Hf O O Hf Hf O O Hf Hf O Hf Hf O O Dy Dy Cs Dy Dy O O Dy Dy O O O O O O O O Cs", "tags": "000111011101001011000011101100111010001100010100101011000010011110001111122112112121112111222211122221122222211211121122211122222212112112111221111111111111111111", "positions_angstrom": [[0.65, 7.372, 8.897], [7.923, 1.244, 9.125], [8.606, 9.774, 6.112], [2.036, 6.009, 14.137], [3.225, 10.09, 10.882], [7.678, 6.914, 10.303], [7.054, 9.508, 6.555], [6.36, 7.435, 11.09], [8.13, 2.808, 9.435], [5.279, 6.684, 12.127], [3.577, 5.791, 7.487], [6.785, 9.446, 15.952], [9.646, 9.429, 8.42], [1.666, 3.479, 5.56], [8.92, 7.976, 10.42], [0.365, 2.667, 7.658], [10.398, 4.852, 13.011], [1.836, 5.66, 11.46], [6.63, 6.561, 7.29], [2.725, 1.775, 7.182], [2.504, 6.864, 6.888], [7.392, 6.573, 8.735], [2.595, 2.567, 11.827], [1.478, 1.373, 11.591], [9.383, 3.943, 13.915], [6.426, 0.661, 8.863], [5.611, 0.54, 10.243], [8.15, 4.055, 11.365], [10.016, 9.482, 6.852], [9.395, 3.806, 5.788], [9.315, 3.222, 10.488], [8.23, 5.633, 11.126], [5.257, 10.184, 12.692], [0.58, 0.2, 6.669], [10.024, 2.585, 14.407], [1.262, 1.297, 7.672], [8.175, 3.65, 8.101], [7.003, 2.709, 5.861], [6.945, 3.391, 10.447], [4.413, 5.684, 11.151], [0.353, 3.848, 6.512], [1.536, 0.612, 9.1], [5.041, 6.431, 7.579], [4.013, 1.805, 12.077], [3.737, 4.37, 6.742], [4.603, 9.105, 13.772], [5.783, 1.675, 6.171], [3.136, 2.977, 6.176], [8.128, 3.568, 12.885], [4.432, 2.27, 5.443], [1.524, 3.445, 18.888], [7.929, 3.869, 6.514], [3.032, 5.125, 10.498], [1.706, 0.088, 10.595], [6.676, 9.743, 8.128], [6.801, 7.912, 6.385], [5.627, 1.62, 7.805], [6.175, 0.134, 5.729], [4.312, 7.817, 12.81], [0.434, 5.36, 7.128], [0.163, 8.031, 6.435], [10.228, 8.511, 9.624], [0.59, 9.396, 10.723], [6.088, 5.964, 13.303], [7.143, 0.508, 15.994], [0.928, 6.899, 7.341], [2.892, 5.455, 8.919], [7.207, 5.324, 6.403], [4.539, 0.395, 11.443], [1.507, 5.096, 12.969], [2.874, 3.494, 10.532], [3.47, 9.729, 14.685], [10.306, 2.327, 19.244], [1.548, 10.456, 22.544], [10.292, 8.061, 24.554], [3.354, 3.839, 20.541], [6.914, 7.454, 18.568], [3.295, 1.373, 23.027], [5.912, 8.728, 14.712], [10.289, 1.058, 20.887], [6.796, 0.003, 24.498], [1.628, 6.188, 18.843], [10.293, 6.621, 23.03], [1.48, 8.827, 18.789], [3.089, 1.793, 16.998], [8.492, 4.967, 20.508], [5.044, 7.736, 22.74], [8.764, 8.873, 18.6], [1.525, 10.172, 20.408], [3.28, 1.098, 20.836], [5.044, 9.209, 24.129], [8.555, 5.207, 22.544], [3.294, 0.004, 24.5], [8.541, 7.733, 22.742], [3.316, 2.319, 19.017], [5.126, 1.039, 18.929], [3.278, 6.339, 20.879], [6.79, 8.062, 24.557], [5.044, 2.487, 22.737], [6.796, 5.252, 24.499], [5.044, 3.959, 24.127], [1.572, 4.88, 20.428], [3.5, 9.102, 20.22], [10.297, 5.252, 24.504], [3.294, 5.254, 24.502], [3.295, 8.063, 24.554], [8.555, 10.456, 22.544], [1.547, 5.206, 22.545], [10.296, 0.001, 24.502], [10.343, 7.572, 19.103], [10.289, 7.018, 17.088], [8.545, 2.484, 22.742], [1.477, 0.953, 18.916], [0.72, 4.509, 16.351], [10.367, 6.359, 20.862], [1.544, 7.734, 22.743], [6.159, 8.874, 17.335], [3.201, 7.481, 19.039], [3.293, 6.624, 23.029], [6.792, 6.623, 23.03], [1.545, 9.209, 24.129], [10.266, 9.051, 20.643], [8.412, 3.624, 18.842], [3.167, 7.82, 17.071], [5.049, 10.46, 22.544], [10.296, 2.812, 24.551], [8.545, 9.208, 24.129], [6.793, 2.813, 24.553], [1.547, 2.484, 22.74], [1.547, 3.958, 24.129], [8.504, 10.075, 20.388], [3.297, 2.812, 24.553], [6.679, 9.051, 20.164], [5.063, 5.033, 20.386], [6.794, 1.374, 23.028], [10.254, 3.836, 20.651], [5.138, 3.575, 18.787], [8.548, 3.958, 24.128], [5.103, 10.293, 20.472], [6.811, 1.079, 20.937], [6.758, 2.394, 19.327], [10.296, 1.371, 23.027], [5.046, 5.209, 22.543], [6.751, 3.772, 20.778], [9.234, 0.016, 16.936], [2.611, 10.031, 16.716], [8.905, 0.26, 12.874], [1.085, 2.423, 15.983], [9.201, 5.017, 17.121], [8.451, 0.996, 18.964], [8.233, 8.746, 15.588], [7.378, 6.766, 14.875], [1.649, 6.398, 16.231], [7.165, 6.267, 16.908], [8.653, 4.941, 14.975], [5.06, 6.571, 18.943], [6.823, 6.307, 20.847], [0.711, 0.072, 16.023], [9.931, 2.168, 17.261], [2.203, 3.541, 13.069], [8.646, 6.274, 18.987], [5.403, 2.777, 14.977]]}, "structure_after_r2SCAN": {"cell_angstrom": [10.5, 10.5, 30.0], "elements": "O O O O O Si Si O Si Si Si Si O O O O O O Si O O O Si O Si Si O Si Si O O O O O O Si O O O O Si O O O O Si Si Si O O O Si Si Si O O O O O O O Si O O O Si O O Si Si O O Hf O O O Hf Hf O O O O Hf O O Hf O O Hf O Hf O O O Hf O O O O O Hf Hf O O O O O O O Hf O O O O O O O Hf Hf Hf Hf O O O O O Hf O O Hf Hf O O Hf Hf O O Hf Hf O Hf Hf O O Dy Dy Cs Dy Dy O O Dy Dy O O O O O O O O Cs", "tags": "000111011101001011000011101100111010001100010100101011000010011110001111122112112121112111222211122221122222211211121122211122222212112112111221111111111111111111", "positions_angstrom": [[0.65, 7.372, 8.897], [7.923, 1.244, 9.125], [8.606, 9.774, 6.112], [1.941, 5.937, 14.039], [3.235, 10.012, 10.833], [7.702, 6.857, 10.311], [7.054, 9.508, 6.555], [6.381, 7.33, 11.108], [8.142, 2.801, 9.424], [5.318, 6.517, 12.115], [3.577, 5.791, 7.487], [6.881, 9.054, 15.923], [9.646, 9.429, 8.42], [1.666, 3.479, 5.56], [8.919, 7.951, 10.416], [0.365, 2.667, 7.658], [10.428, 4.573, 12.908], [1.833, 5.52, 11.394], [6.63, 6.561, 7.29], [2.725, 1.775, 7.182], [2.504, 6.864, 6.888], [7.392, 6.573, 8.735], [2.68, 2.482, 11.795], [1.528, 1.321, 11.584], [9.466, 3.617, 13.818], [6.426, 0.661, 8.863], [5.629, 0.488, 10.243], [8.194, 4.003, 11.355], [10.016, 9.482, 6.852], [9.395, 3.806, 5.788], [9.349, 3.205, 10.438], [8.299, 5.588, 11.128], [5.277, 9.998, 12.65], [0.58, 0.2, 6.669], [10.099, 2.232, 14.24], [1.262, 1.297, 7.672], [8.175, 3.65, 8.101], [7.003, 2.709, 5.861], [6.967, 3.397, 10.425], [4.447, 5.556, 11.114], [0.353, 3.848, 6.512], [1.536, 0.612, 9.1], [5.041, 6.431, 7.579], [4.065, 1.68, 12.09], [3.737, 4.37, 6.742], [4.671, 8.898, 13.748], [5.783, 1.675, 6.171], [3.136, 2.977, 6.176], [8.162, 3.362, 12.816], [4.432, 2.27, 5.443], [1.664, 2.915, 18.789], [7.929, 3.869, 6.514], [3.062, 5.022, 10.467], [1.72, 0.048, 10.582], [6.676, 9.743, 8.128], [6.801, 7.912, 6.385], [5.627, 1.62, 7.805], [6.175, 0.134, 5.729], [4.332, 7.622, 12.796], [0.434, 5.36, 7.128], [0.163, 8.031, 6.435], [10.22, 8.499, 9.622], [0.59, 9.374, 10.713], [6.132, 5.742, 13.25], [7.264, 0.108, 16.04], [0.928, 6.899, 7.341], [2.892, 5.455, 8.919], [7.207, 5.324, 6.403], [4.559, 0.268, 11.437], [1.509, 4.952, 12.897], [2.96, 3.384, 10.479], [3.57, 9.527, 14.686], [10.453, 1.8, 19.128], [1.697, 9.884, 22.424], [10.441, 7.489, 24.434], [3.505, 3.299, 20.419], [7.057, 6.928, 18.513], [3.444, 0.8, 22.907], [6.001, 8.48, 14.631], [10.451, 0.512, 20.759], [6.946, -0.569, 24.379], [1.767, 5.662, 18.707], [10.442, 6.049, 22.91], [1.601, 8.291, 18.689], [3.184, 1.35, 16.895], [8.624, 4.407, 20.393], [5.193, 7.164, 22.62], [8.9, 8.349, 18.518], [1.663, 9.637, 20.293], [3.409, 0.555, 20.709], [5.194, 8.637, 24.009], [8.705, 4.635, 22.424], [3.444, -0.569, 24.38], [8.69, 7.161, 22.622], [3.467, 1.805, 18.91], [5.256, 0.506, 18.804], [3.414, 5.791, 20.751], [6.94, 7.49, 24.437], [5.193, 1.915, 22.617], [6.945, 4.68, 24.379], [5.194, 3.386, 24.008], [1.715, 4.351, 20.307], [3.647, 8.574, 20.077], [10.446, 4.68, 24.384], [3.444, 4.682, 24.382], [3.444, 7.491, 24.435], [8.705, 9.884, 22.424], [1.696, 4.634, 22.425], [10.446, -0.571, 24.382], [10.476, 7.042, 19.027], [10.373, 6.521, 16.996], [8.694, 1.912, 22.622], [1.608, 0.388, 18.761], [0.863, 4.037, 16.19], [10.531, 5.804, 20.746], [1.693, 7.162, 22.624], [6.306, 8.357, 17.266], [3.348, 6.955, 18.911], [3.442, 6.051, 22.909], [6.941, 6.051, 22.91], [1.694, 8.636, 24.01], [10.406, 8.506, 20.556], [8.544, 3.09, 18.725], [3.314, 7.364, 16.968], [5.198, 9.888, 22.424], [10.446, 2.24, 24.431], [8.694, 8.635, 24.009], [6.942, 2.241, 24.433], [1.696, 1.912, 22.62], [1.696, 3.386, 24.009], [8.647, 9.543, 20.285], [3.446, 2.24, 24.434], [6.815, 8.516, 20.066], [5.201, 4.495, 20.264], [6.943, 0.802, 22.908], [10.387, 3.292, 20.529], [5.284, 3.05, 18.648], [8.697, 3.386, 24.009], [5.242, 9.758, 20.353], [6.955, 0.533, 20.806], [6.9, 1.853, 19.203], [10.445, 0.799, 22.908], [5.195, 4.636, 22.423], [6.882, 3.221, 20.654], [9.362, -0.484, 16.869], [2.676, 9.604, 16.713], [8.779, -0.032, 12.857], [1.178, 1.949, 15.823], [9.348, 4.505, 17.031], [8.618, 0.472, 18.862], [8.322, 8.354, 15.506], [7.472, 6.375, 14.859], [1.742, 5.968, 16.173], [7.286, 5.749, 16.845], [8.762, 4.569, 14.928], [5.197, 6.038, 18.83], [6.964, 5.763, 20.715], [0.806, -0.391, 15.922], [10.058, 1.701, 17.135], [2.306, 3.461, 13.029], [8.789, 5.744, 18.898], [5.464, 2.354, 15.09]]}, "notes_on_the_results": {"known_limit": "Where our DFT code holds a lanthanide's 4f shell in the core, it uses pslibrary's PAW files with an added f projector. That projector was set by agreement with VASP, so a repeat in VASP isn't wholly independent. "}, "run_times": ["melt and quench of 2 cells with the learned potential PET-MAD, 64 runs (162 atoms): 1,912 to 5,877 s each on 4 vCPUs (AMD EPYC, Intel Xeon).", "r²SCAN relaxation in our DFT code, 126 runs (162 atoms): 134 to 1,678 s each on 16 vCPUs (AMD EPYC, Intel Xeon).", "HSE06 single point in our DFT code, 4 runs (162 atoms): 499 to 772 s each on 16 vCPUs (AMD EPYC)."]}